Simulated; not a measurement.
{"formula": "YCu2", "space_group": "Imma", "property": "relaxed structure and formation energy", "method": {"name": "r²SCAN", "program": "dft", "known_error": "On alloys and other crystals with few anions or none in our tests, it missed measured formation enthalpies by 0.05 eV per atom and volumes by 1.5% on average."}, "notes": ["A learned potential took the relaxation's first steps, and DFT finished it. No distortion of lower symmetry was looked for, except any that an order of spins or orbitals brings, so the crystal may be unstable against one.", "The hull is built from a list of measured and predicted phases of these elements, in the same method. Most of those were relaxed by a learned potential and then loosely by DFT, which in a few left the potential's cell as it was.", "In our tests the cohesive energies of 22 transition metals missed by 0.4 eV per atom on average, and a compound carries its elements' errors in proportion.", "The states at the Fermi level are averaged over about 0.1 eV.", "The formation energy is relative to hcp Y (ferromagnetic in r²SCAN, unlike the real metal; the moments lower it by about 40 meV per atom) and fcc Cu."], "values": {"formation_energy_eV_per_atom": -0.245, "energy_above_hull_meV_per_atom": 0, "cohesive_energy_eV_per_atom": 4.21, "band_gap_eV": 0.0, "states_at_fermi_level_per_eV_per_atom": 0.61, "unenhanced_sommerfeld_coefficient_mJ_per_K2_per_mol_of_atoms": 1.44, "density_g_per_cm3": 6.78, "volume_Å3_per_atom": 17.63, "magnetic_order": "none", "dimensions_of_bonding": 3, "is_polar": false, "nearest_neighbours_Å": {"Cu–Cu": 2.47, "Y–Cu": 2.95}, "neighbours": {"Y": "12 Cu (6 at 2.95, 2 at 3.05 and 4 at 3.11 Å) and 4 Y (2 at 3.47 and 2 at 3.66 Å)", "Cu": "4 Cu (2 at 2.47, 1 at 2.49 and 1 at 2.68 Å) and 6 Y (3 at 2.95, 1 at 3.05 and 2 at 3.11 Å)"}, "lowest_mixture_of_other_formulas": [{"formula": "Y3Cu5", "space_group": "Cmcm", "share_of_atoms": 0.8, "formation_energy_eV_per_atom": -0.238, "structure_is_from": "OQMD"}, {"formula": "YCu5", "space_group": "P6/mmm", "share_of_atoms": 0.2, "formation_energy_eV_per_atom": -0.194, "structure_is_from": "the Materials Project"}], "energy_above_that_mixture_meV_per_atom": -16}, "measured": ["Measured at an unlisted temperature: a = 4.308 Å, b = 6.891 Å and c = 7.303 Å (Kejriwal and Ryba, Acta Crystallographica 16, 853, 1963; COD 2310298). The relaxed volume is 2.4% smaller. In the measured cell, the relaxed fractional coordinates put every atom within 0.03 Å of its measured place.", "The measured Sommerfeld coefficient is 8.2 mJ/K² per mole of formula units, from 1.5 to 300 K, from the heat capacity, on a polycrystal (Vejpravová et al., Acta Physica Polonica B, 2003).", "Measured: Sommerfeld coefficient 2.23 mJ/(K²·mol of atoms) (polycrystal, heat capacity fit).", "Measured: volume 18.07 Å³/atom (diffraction)."], "structure": {"cell": {"a": 4.294, "b": 6.83, "c": 7.214}, "sites": [["Y", "4e", 0, 0.25, 0.0446], ["Cu", "8h", 0, 0.0539, 0.6651]], "relaxed_in": "r²SCAN", "before_relaxation": {"source": "a measured one from the Crystallography Open Database", "space_group": "Imma", "cell": {"a": 4.308, "b": 6.891, "c": 7.303}, "sites": [["Y", "4e", 0, 0.25, 0.046], ["Cu", "8h", 0, 0.052, 0.662]]}}, "notes_on_the_results": {"notes": ["Learned potentials relaxed some other structures of this formula and put them higher, and DFT didn't calculate them, so one may still be lower. The nearest are in space groups P6/mmm and P6_3/mmc, and are estimated to lie about 10 and 70 meV per atom higher.", "The relaxed crystal is itself among the listed phases, one from the Materials Project, and the Materials Project or the COD lists a sample in its space group.", "No lower state came from starting with parallel or opposed spins."]}, "run_times": {"relaxation_and_ground_state": ["r²SCAN single point, 10 runs: from 10 s (6 atoms, 320 k-points, light settings) to 84 s (12 atoms, 160 k-points, spin-polarised, light settings) on 4 vCPUs, summing to 5.6 min.", "r²SCAN single point, 2 runs (12 atoms, 180 k-points, spin-polarised, light settings): 21 to 22 s each on 16 vCPUs (Intel Xeon).", "r²SCAN relaxation (6 atoms, 360 k-points, 7 steps): 85 s on 4 vCPUs (Intel Xeon).", "r²SCAN single point with band energies (6 atoms, 500 k-points, bands at 317 k-points): 10 s on 16 vCPUs (Intel Xeon).", "Together these used 42 vCPU-minutes."]}}